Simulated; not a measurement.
{"material": "amorphous Sb₁₇Si₁₁Te₅₀.₄S₂₁.₆", "family": "chalcogenide glasses", "design": {"Ge": 0, "As": 0, "Sb": 17, "Si": 11, "Ga": 0, "chalcogens": {"Te": 70, "S": 30}}, "nominal_atomic_percent": {"Sb": 17, "Si": 11, "Te": 50.4, "S": 21.6}, "method": "One small cell of this glass, which a learned potential quenched from the melt. r²SCAN-D3 in the DFT code relaxed the atoms without spin, in a cell whose volume the potential had set, and HSE06 was run on the result. A gap lies between a cell's highest filled and lowest empty levels at Γ. The gap without tail states leaves about four orbitals per hundred atoms out of each band. The formation energy is from the elements' crystals, with no correction. The quench is many orders of magnitude faster than any real melt's, and the glass has no hydrogen or pores, so a deposited film may be denser or lighter. This composition may crystallise or unmix when it is really melted. In tests r²SCAN-D3 lowered the potential's resting cells by 20 to 75 meV/atom, so the potential's structures are approximate. No glass with Sb and without Ge was compared with measurements. In such selenides this potential has given Sb four Se at 2.72 Å, where measured Ge–Ga–Sb–Se glasses have three at 2.58 Å, so this network may be its artefact.", "check_against_measurements": "None of these values has been checked against measurements.", "atoms_in_the_cell": {"S": 18, "Sb": 14, "Si": 9, "Te": 41}, "shows_crystalline_order": false, "formation_energy_ev_per_atom": -0.155, "r2scan_gap_ev": 0.741, "r2scan_gap_without_tail_states_ev": 1.315, "hse06_gap_ev": 1.065, "hse06_gap_without_tail_states_ev": 1.686, "relaxation": {"converged": true, "steps": 30, "energy_change_ev": -2.426, "largest_force_left_ev_per_angstrom": 0.042}, "structure_from_the_learned_potential": {"cubic_cell_side_angstrom": 13.999, "positions_angstrom": {"S": [[13.639, 6.662, 1.332], [3.808, 12.205, 7.626], [4.131, 13.34, 10.831], [12.0, 12.891, 5.665], [13.335, 0.338, 8.554], [13.599, 5.528, 4.621], [0.124, 10.821, 7.705], [7.949, 4.348, 13.205], [9.178, 0.133, 4.673], [11.496, 11.581, 9.912], [11.65, 0.813, 11.376], [10.154, 10.918, 3.321], [9.831, 0.465, 8.145], [1.25, 7.479, 7.022], [12.093, 8.091, 6.643], [7.738, 1.214, 11.183], [13.436, 8.577, 9.988], [11.228, 7.787, 3.171]], "Sb": [[6.255, 2.963, 10.232], [5.85, 6.17, 5.575], [11.571, 1.971, 9.103], [3.085, 0.389, 8.764], [10.318, 11.495, 0.917], [4.687, 9.557, 12.831], [4.963, 4.402, 0.759], [8.848, 8.884, 11.758], [0.503, 4.094, 13.494], [6.375, 7.881, 1.417], [5.848, 8.07, 8.876], [7.632, 1.846, 13.587], [3.503, 10.381, 2.503], [9.866, 4.016, 11.713]], "Si": [[13.42, 10.679, 9.708], [13.784, 7.501, 5.452], [4.574, 11.706, 9.54], [13.736, 8.735, 7.869], [12.683, 13.341, 10.307], [12.354, 5.965, 2.901], [12.944, 8.541, 2.109], [10.749, 12.865, 3.934], [10.64, 0.499, 6.194]], "Te": [[8.47, 7.364, 7.666], [3.307, 5.546, 12.551], [9.007, 8.197, 0.455], [0.634, 12.136, 11.396], [7.04, 2.982, 3.002], [11.719, 13.796, 1.814], [6.943, 13.049, 1.298], [6.722, 11.061, 6.322], [7.833, 6.653, 3.467], [7.09, 11.344, 9.425], [4.571, 5.643, 8.3], [7.676, 3.391, 5.941], [1.468, 1.544, 12.792], [1.998, 1.62, 5.844], [2.824, 4.053, 2.556], [3.27, 11.752, 0.051], [12.766, 10.188, 0.258], [1.808, 2.991, 9.994], [1.815, 0.158, 1.896], [10.754, 4.102, 2.366], [5.7, 0.604, 3.279], [4.845, 8.91, 5.655], [7.36, 11.415, 12.294], [1.391, 3.847, 7.323], [9.947, 4.912, 5.436], [6.403, 10.501, 2.714], [3.355, 9.576, 10.259], [9.061, 9.652, 6.241], [6.632, 7.152, 11.471], [11.882, 2.73, 5.921], [0.45, 9.453, 3.901], [13.486, 4.846, 10.956], [0.18, 1.677, 3.624], [11.157, 6.466, 11.77], [4.775, 1.939, 13.439], [8.514, 4.218, 9.059], [2.86, 12.659, 4.061], [2.61, 7.826, 13.895], [3.559, 6.416, 3.879], [5.534, 1.561, 7.905], [11.776, 2.908, 0.074]]}}, "structure_relaxed_by_dft": {"cubic_cell_side_angstrom": 13.999, "positions_angstrom": {"S": [[13.967, 6.408, 1.394], [3.646, 12.352, 7.7], [4.162, 13.576, 10.828], [11.912, 12.617, 5.883], [12.609, 0.575, 8.942], [13.677, 5.381, 4.625], [0.45, 10.67, 7.644], [8.269, 4.151, 12.858], [9.576, 0.147, 4.27], [11.399, 11.177, 9.382], [10.532, 13.723, 11.447], [10.225, 10.823, 3.174], [9.093, 13.965, 7.713], [1.425, 7.435, 6.761], [12.233, 7.99, 6.584], [7.564, 1.293, 10.61], [13.558, 8.441, 9.811], [11.303, 7.367, 2.975]], "Sb": [[5.931, 3.62, 9.717], [5.714, 6.672, 5.388], [10.07, 1.371, 9.57], [3.044, 0.556, 8.76], [10.719, 11.484, 0.842], [4.55, 9.649, 12.881], [5.499, 4.393, 1.2], [8.609, 9.286, 11.745], [0.73, 3.933, 13.668], [6.504, 8.024, 1.36], [5.836, 8.183, 9.024], [7.923, 1.706, 12.975], [3.501, 10.308, 2.628], [10.51, 3.994, 11.844]], "Si": [[13.421, 10.567, 9.523], [13.847, 7.416, 5.298], [4.519, 11.906, 9.584], [13.935, 8.612, 7.735], [12.117, 13.022, 10.248], [12.545, 5.631, 2.786], [12.975, 8.256, 1.953], [11.09, 12.648, 3.908], [10.514, 0.224, 6.182]], "Te": [[8.352, 7.442, 7.638], [3.342, 5.388, 13.103], [9.125, 8.477, 0.4], [0.272, 12.135, 11.262], [7.637, 2.861, 2.737], [12.663, 13.236, 2.069], [5.795, 13.498, 1.107], [6.608, 11.25, 6.248], [7.858, 7.299, 3.656], [6.997, 11.454, 9.304], [4.355, 5.798, 8.5], [7.787, 3.607, 5.806], [1.398, 1.68, 12.173], [2.127, 2.121, 5.986], [3.552, 3.94, 3.165], [2.667, 11.423, 0.197], [12.728, 9.649, 13.911], [2.434, 3.427, 10.199], [2.22, 0.74, 2.628], [11.105, 3.597, 2.305], [5.959, 0.816, 3.489], [4.606, 9.275, 6.037], [7.121, 11.649, 12.237], [0.946, 3.737, 7.898], [10.349, 4.52, 5.391], [6.345, 10.85, 2.343], [3.289, 9.836, 10.371], [8.99, 9.956, 6.375], [6.654, 7.282, 11.621], [11.795, 2.437, 6.593], [0.27, 9.408, 3.749], [13.748, 5.428, 11.476], [0.009, 1.516, 4.161], [11.43, 6.494, 12.551], [5.131, 2.135, 13.493], [8.356, 4.452, 8.553], [3.04, 12.646, 4.209], [2.456, 7.955, 13.791], [3.597, 6.727, 3.432], [5.328, 1.813, 7.628], [11.873, 2.468, 13.855]]}}, "run_times": ["a learned potential's quench at 0.5 K/ps in LAMMPS, 4 melts to a run, 4 runs (399 to 401 atoms): 4,124 to 4,198 s each on 4 vCPUs (Intel Xeon).", "a learned potential's quench of 6 small cells in LAMMPS (80 atoms): 202 s on 4 vCPUs (AMD EPYC).", "r²SCAN-D3 relaxation, 6 runs (80 to 83 atoms): 235 to 531 s each on 16 vCPUs (AMD EPYC, Intel Xeon).", "r²SCAN-D3 single point, 6 runs (80 to 83 atoms): 10 to 37 s each on 16 vCPUs (AMD EPYC, Intel Xeon).", "HSE06 single point, 6 runs (80 to 83 atoms): 29 to 74 s each on 16 vCPUs (AMD EPYC, Intel Xeon)."]}